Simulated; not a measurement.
{"formula": "MgMnGe2O6", "space_group": "P2_1/c", "property": "band gap", "method": {"name": "HSE06, without phonons or spin–orbit coupling", "program": "dft", "known_error": "In our tests on eight chalcogenides of divalent manganese, HSE06 missed the measured gap by 0.3 eV on average, and was about 1 eV too narrow in the one oxide."}, "notes": ["HSE06's band edges were sought on its k-mesh, at points where the ground state's bands lie at or near their edges, and where its own levels pointed to a narrower gap. So a place that symmetry doesn't fix is usually taken from those bands, and is only rough.", "Excitations within a partly filled d shell can absorb light far below this gap.", "Coordinates of k are in the reciprocal axes of the conventional cell.", "The remaining notes are on the crystal's structure and ground state.", "r²SCAN+U can choose the wrong magnetic order, or give one to a crystal that really has none."], "caution": "The crystal's structure or ground state is in some doubt; see the notes after the results.", "values": {"band_gap_eV": 2.79, "gap_type": "indirect, but nearly direct", "valence_top_at": "near k = (0.3, 0, −0.31)", "conduction_bottom_at": "Γ", "least_direct_gap_eV": 2.8, "least_direct_gap_at": "Γ", "sizes_of_the_largest_moments_within_atomic_spheres_μB": {"Mn": 4.19}}, "structure": {"cell": {"a": 9.848, "b": 9.178, "c": 5.415, "beta": 104.5}, "sites": [["Mg", "4e", 0.2419, 0.0114, 0.4484], ["Mn", "4e", 0.246, 0.6535, 0.4568], ["Ge", "4e", 0.0588, 0.1629, 0.8296], ["Ge", "4e", 0.4564, 0.1578, 0.2645], ["O", "4e", 0.1107, 0.1783, 0.1749], ["O", "4e", 0.124, 0.6571, 0.7473], ["O", "4e", 0.1417, 0.0205, 0.7255], ["O", "4e", 0.3618, 0.6562, 0.1683], ["O", "4e", 0.371, 0.5063, 0.7086], ["O", "4e", 0.3865, 0.2093, 0.5281]], "relaxed_in": "r²SCAN+U (U = 1.7 eV on Mn)", "starting_structure": "a calculated one from the Materials Project"}, "ground_state": {"method": "r²SCAN+U", "program": "dft", "energy_above_hull_meV_per_atom": 21, "band_gap_eV": 1.81, "magnetic_order": "antiferromagnetic"}, "notes_on_the_results": {"notes": ["The remaining notes are on the crystal's structure and ground state.", "The crystal lies 21 meV per atom above another structure of this formula, one built by analogy with a form of CaMgGe₂O₆, in space group C2/c."]}, "run_times": {"this_property": ["HSE06 single point with band energies (40 atoms, 20 k-points, bands at 7 k-points, spin-polarised): 77 s on 32 vCPUs (AMD EPYC)."]}}